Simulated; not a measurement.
{"film": "amorphous SiBCN with 8% H", "guest": "Ru", "charge": "+1", "method": "Plane-wave PAW DFT in our DFT code, at Γ, in fixed periodic cells with one added atom of the guest. Many starts were proposed by a learned potential, and r²SCAN found every structure here, with a cutoff of 330 eV, coarse grids and a held total spin. Energies are single points at those structures, with a free spin and the program's search for lower electronic states, in r²SCAN, r²SCAN+rVV10 and PBEsol at 570 eV, and in HSE06 and DD-PBE0 at 510 eV. (The cutoffs are smooth, and the program's warnings quote their upper ends, 10% higher.) Another method may prefer another site, spin or path than r²SCAN's. DD-PBE0 is PBE0 with 1/ε∞ of exact exchange, here 0.27. A full shell with a wide gap was tested for a magnetic state only in r²SCAN. There is no spin–orbit coupling, and no thermal or zero-point term. A cell's highest filled and lowest empty Kohn–Sham levels are given where they lie at the guest, shifted for its images, which can put them outside the gap.", "cells": "The film is modelled by 5 periodic cells, with no surface, which were chosen from 12 for a low energy and a wide gap. Each was built from chosen groups, with no dangling bond, by Wooten, Winer and Weaire's bond switching on our own rough springs, at a chosen 2.3 g/cm³, so its chemistry is assumed, and a deposited film has more defects. The learned potential PET-MAD-S 1.6 then relaxed each, with or without a brief anneal, and kept whichever of 20 or more local disturbances lowered it, and r²SCAN+rVV10 relaxed it to zero stress. This record uses 3 of them. Once relaxed, the first has a threefold Si, a twofold B and two threefold C, and the second a twofold N.", "check_against_measurements": "This film and charge haven't been checked. In the method's main check, which it missed, singly charged ions' barriers in SiO₂ and As₂Se₃ were about a quarter too low. Six looser comparisons were from 56% too low to 31% too high, and four disputed or doubtful measurements were missed by factors of 2 to 9.", "known_errors": "Cells' barriers scatter by a median 21% of their mean. A missed chain leaves a barrier too high, and a missed site too low. Searched twice as hard from another seed, 11 barriers under 2.8 eV moved by a mean of 7% (37% at worst). Higher ones are usually too high: 11 moved by a mean of 12% (39% at worst), mostly downwards. The RPA, at r²SCAN's structures, differed from 113 full shells' barriers by a mean of 4%, and VASP's r²SCAN from 14 barriers by 1%. In cells four times as large, 9 barriers at charge +1 moved by a mean of 1.4%, and 3 other saddles weren't found again. Real films have rarer and deeper traps, and other defects, than a few small cells do.", "film_alone": {"atoms_in_a_cell": {"Si": 28, "B": 24, "N": 54, "C": 8, "H": 10}, "density_g_per_cm3": 2.4, "r²SCAN_permittivity_at_Γ_as_a_median_of_three_cells": {"static": 6.78, "optical": 3.76}, "gap_at_Γ_eV": {"r²SCAN": 2.57, "r²SCAN+rVV10": 2.55, "PBEsol": 2.1, "HSE06": 3.32, "DD-PBE0": 4.23}, "flaws_summed_over_these_cells": {"Si with 3 bonds": 1, "Si with 5 bonds": 1, "B with 2 bonds": 1, "N with 4 bonds": 4, "C with 3 bonds": 2, "N with 2 bonds": 1, "B with 4 bonds": 2}}, "definitions": "A cell's barrier is the highest top on the lowest chain of hops found that takes the guest from its lowest site to a site at least 10 Å away, and counts from the lowest site. The search, in r²SCAN, pulled the guest from the low sites in many directions, ran elastic bands between some of them, converged the saddles that mattered, and relaxed to both sides of each. The other methods were run only at the first site and r²SCAN's one or two highest tops, so they can miss their own highest. It's that atom's own barrier, with no field and no other defect. The charge is the whole cell's, and the barrier has no correction for its images. The film's strain energy is that of its atoms as they stand, with the guest taken away, over the untouched film. Its lasting change compares the last site with the first, each emptied and relaxed. Two of the film's atoms count as bonded up to 0.33 Å over their covalent radii's sum, unless both are Si, Ge, B or P and they share two or more N, O or C neighbours. A bond is listed as broken or made only if their distance also changes by over 0.5 Å, and a metal's contacts with metals, Si or Ge aren't listed.", "methods_spread_percent_of_r²SCAN's": 24, "methods_agree_on_the_cells'_order": true, "rates": {"about": "log₁₀ of the rate a second of such a move, from each method's mean barrier, with an assumed prefactor of 10¹³ a second, no field, and the film and the charge unchanged. An error of 0.2 eV is 1.5 powers of ten at 400 °C.", "100 °C": {"r²SCAN": -26.0, "r²SCAN+rVV10": -26.4, "PBEsol": -32.5, "HSE06": -23.9, "DD-PBE0": -23.3, "r²SCAN's_slowest_and_fastest_cells": [-36.6, -18.2]}, "400 °C": {"r²SCAN": -8.6, "r²SCAN+rVV10": -8.9, "PBEsol": -12.2, "HSE06": -7.4, "DD-PBE0": -7.1, "r²SCAN's_slowest_and_fastest_cells": [-14.5, -4.3]}}, "by_cell": {"cell 1": {"search": "4 paths that a learned potential proposed, 1541 pulls (566 of them drawing together atoms of the film that had lost a bond) and 32 bands met 592 sites and 92 converged saddles, in 72,366 force calls, of which the last 2,620 gained little or nothing.", "r²SCAN": {"lowest_site": {"film's_bonds_changed": {"broken": {"Si–N": 6, "Si–C": 3, "B–C": 1, "N–H": 2}, "made": {"Si–N": 5, "Si–C": 2, "B–N": 2, "N–H": 2, "C–N": 1}}, "neighbours_Å": "B 2.03, C 2.09, Si 2.20, C 2.36", "guest's_Bader_charge_e": -0.07, "cell's_moment_μB": 1.0, "guest's_Hirshfeld_moment_μB": 0.88, "lowest_empty_level": {"over_the_film's_valence_edge_eV": 1.32, "share_on_the_guest": 0.7}, "film's_strain_energy_eV": -1.83, "atoms_within_3.6_Å_of_the_guest_xyz": "B 1.76 0.38 -0.93; C -1.31 0.61 -1.51; Si -0.94 1.75 0.95; C 1.10 -1.02 -1.82; N 2.39 0.06 0.39; Si -0.74 -0.97 -2.27; Si -2.81 0.70 -0.56; B 1.82 -2.14 -0.99; N -2.91 -0.84 0.21; N -1.65 -2.25 -1.53; N 1.16 1.71 2.46; Si 2.56 1.34 1.50; N 2.35 1.40 -1.78; B -2.49 -2.12 -0.35; N 1.42 -2.98 0.17; N -2.65 1.99 0.61; N -0.34 3.34 1.06; B 1.54 -0.39 -3.20"}, "highest_top": {"distance_from_the_lowest_site_Å": 0.8, "film's_bonds_changed_since_then": {"broken": {"Si–N": 2}, "made": {"Si–N": 1, "Si–Si": 1}}, "neighbours_Å": "C 2.15, B 2.15, Si 2.32, N 2.47", "guest's_Bader_charge_e": 0.01, "cell's_moment_μB": 1.0, "guest's_Hirshfeld_moment_μB": 1.55, "highest_filled_level": {"over_the_film's_valence_edge_eV": 0.02, "share_on_the_guest": 0.54}, "lowest_empty_level": {"over_the_film's_valence_edge_eV": 1.29, "share_on_the_guest": 0.64}, "film's_strain_energy_eV": -1.0}, "hops": [{"neighbours_at_the_top_Å": "C 2.15, B 2.15, Si 2.32, N 2.47", "next_site_eV": 1.34, "neighbours_there_Å": "C 2.13, B 2.14, Si 2.37, N 2.51", "guest_moves_Å": 0.8, "film's_largest_move_Å": 1.5, "lesser_sites_passed": 1}, {"top_eV": 1.73, "top_is": "the highest point of a pull or a band, as no saddle converged", "next_site_eV": 1.37, "neighbours_there_Å": "C 2.15, B 2.16, Si 2.40, N 2.45", "guest_moves_Å": 0.2, "film's_largest_move_Å": 0.1, "lesser_sites_passed": 1}, {"top_eV": 2.05, "neighbours_at_the_top_Å": "N 2.14, N 2.17", "next_site_eV": 1.19, "neighbours_there_Å": "B 2.19, N 2.20, N 2.23, N 2.30, N 2.35, B 2.42", "guest_moves_Å": 3.7, "film's_largest_move_Å": 0.7, "lesser_sites_passed": 3}, {"top_eV": 1.89, "neighbours_at_the_top_Å": "N 2.03, N 2.27", "next_site_eV": 1.4, "neighbours_there_Å": "N 2.04, N 2.07, N 2.17, B 2.40, N 2.65", "guest_moves_Å": 7.1, "film's_largest_move_Å": 1.5, "lesser_sites_passed": 6}, {"top_eV": 2.01, "neighbours_at_the_top_Å": "N 2.09, N 2.14, N 2.36, Si 2.51, C 2.55, B 2.56, N 2.69", "next_site_eV": 1.07, "neighbours_there_Å": "C 2.19, H 2.21, N 2.27, N 2.36, B 2.38, Si 2.51", "guest_moves_Å": 2.3, "film's_largest_move_Å": 2.0, "lesser_sites_passed": 2}, {"top_eV": 1.99, "neighbours_at_the_top_Å": "N 2.08, B 2.27, N 2.45, N 2.51, Si 2.56, N 2.62, Si 2.65", "next_site_eV": 0.87, "neighbours_there_Å": "N 2.08, N 2.20, N 2.25, Si 2.26, N 2.29, Si 2.47, C 2.47", "guest_moves_Å": 2.9, "film's_largest_move_Å": 0.9, "lesser_sites_passed": 1}], "film's_bonds_changed_at_the_end": {"broken": {"Si–N": 2, "B–N": 1}, "made": {"Si–N": 1, "Si–C": 1, "Si–Si": 1, "B–C": 1, "B–N": 1}}, "lasting_change_in_the_film_eV": -1.01}}, "cell 2": {"search": "3 paths that a learned potential proposed, 450 pulls (128 of them drawing together atoms of the film that had lost a bond) and 19 bands met 233 sites and 49 converged saddles, in 20,162 force calls, of which the last 4,530 gained little or nothing.", "r²SCAN": {"lowest_site": {"film's_bonds_changed": {"broken": {"Si–N": 1, "B–C": 1, "B–N": 2}, "made": {"Si–N": 1, "B–N": 3}}, "neighbours_Å": "B 1.95, N 2.05, B 2.09, N 2.21, N 2.42", "guest's_Bader_charge_e": 0.39, "cell's_moment_μB": 1.0, "highest_filled_level": {"over_the_film's_valence_edge_eV": -0.34, "share_on_the_guest": 0.67}, "film's_strain_energy_eV": 0.38, "atoms_within_3.6_Å_of_the_guest_xyz": "B 1.09 1.58 -0.38; N 1.10 -0.47 1.67; B -1.77 -0.13 1.10; N -0.98 1.05 1.68; N 0.16 -2.41 0.06; N 2.06 0.89 -1.23; Si 0.31 0.52 2.81; N -1.35 0.81 -2.42; H -1.20 -0.18 -2.62; N -2.85 0.48 0.17; B 2.54 -0.45 1.64; N 1.33 2.78 0.31; Si 1.32 -2.36 1.66; C -2.00 -1.55 1.95; Si -2.74 1.18 -1.42; B -1.58 2.41 1.71; Si -1.29 -3.02 0.81; B -0.88 -1.57 3.10; B 0.84 -3.39 -0.82"}, "highest_top": {"distance_from_the_lowest_site_Å": 4.1, "film's_bonds_changed_since_then": {"broken": {"Si–N": 1}, "made": {"B–N": 1}}, "neighbours_Å": "B 2.23, N 2.28, N 2.43, N 2.53, Si 2.60", "guest's_Bader_charge_e": 0.32, "cell's_moment_μB": 3.0, "guest's_Hirshfeld_moment_μB": 1.9, "highest_filled_level": {"over_the_film's_valence_edge_eV": 0.71, "share_on_the_guest": 0.82}, "film's_strain_energy_eV": -0.41}, "hops": [{"top_eV": 0.95, "top_is": "the highest point of a pull or a band, as no saddle converged", "neighbours_at_the_top_Å": "B 1.96, N 2.10, N 2.10, N 2.21, B 2.71", "next_site_eV": 0.13, "neighbours_there_Å": "B 2.02, N 2.10, N 2.11, N 2.18, B 2.33, N 2.43", "guest_moves_Å": 1.4, "film's_largest_move_Å": 0.7}, {"top_eV": 1.8, "top_is": "the highest point of a pull or a band, as no saddle converged", "neighbours_at_the_top_Å": "N 2.09, B 2.17, Si 2.33, H 2.36, N 2.38, N 2.44", "next_site_eV": 0.49, "neighbours_there_Å": "B 2.00, B 2.13, N 2.19, N 2.45", "guest_moves_Å": 1.4, "film's_largest_move_Å": 1.5, "lesser_sites_passed": 1}, {"top_eV": 2.69, "neighbours_at_the_top_Å": "B 2.23, N 2.28, N 2.43, N 2.53, Si 2.60", "next_site_eV": 1.28, "neighbours_there_Å": "N 2.04, N 2.07, Si 2.16, B 2.21, N 2.26, B 2.43, N 2.47", "guest_moves_Å": 7.4, "film's_largest_move_Å": 1.1, "lesser_sites_passed": 7}, {"top_eV": 2.43, "neighbours_at_the_top_Å": "Si 2.26, N 2.30, N 2.39, N 2.71, B 2.73", "next_site_eV": 1.7, "neighbours_there_Å": "B 2.10, N 2.13, N 2.24, Si 2.33", "guest_moves_Å": 2.9, "film's_largest_move_Å": 0.9, "lesser_sites_passed": 1}, {"top_eV": 2.25, "neighbours_at_the_top_Å": "B 2.01, N 2.20", "next_site_eV": 0.42, "neighbours_there_Å": "N 1.98, N 2.26, Si 2.29", "guest_moves_Å": 3.7, "film's_largest_move_Å": 0.5, "lesser_sites_passed": 1}, {"top_eV": 1.89, "neighbours_at_the_top_Å": "N 2.13, Si 2.25, C 2.61", "next_site_eV": 0.65, "neighbours_there_Å": "B 2.11, N 2.25, N 2.30, N 2.32, C 2.33, Si 2.36", "guest_moves_Å": 2.1, "film's_largest_move_Å": 0.6}], "film's_bonds_changed_at_the_end": {"broken": {"Si–N": 1, "Si–C": 1}, "made": {"B–N": 1}}, "lasting_change_in_the_film_eV": -0.47}}, "cell 3": {"search": "10 paths that a learned potential proposed, 1030 pulls (302 of them drawing together atoms of the film that had lost a bond) and 24 bands met 395 sites and 95 converged saddles, in 42,052 force calls, of which the last 2,384 gained little or nothing. It had gone on from a lower site that was found after it first ended.", "r²SCAN": {"lowest_site": {"film's_bonds_changed": {"broken": {"Si–N": 8, "Si–C": 1, "B–C": 2, "B–N": 5, "N–H": 1}, "made": {"Si–N": 8, "B–N": 7, "B–C": 1, "N–H": 1}}, "neighbours_Å": "C 1.83, N 1.97, B 2.10, N 2.18", "guest's_Bader_charge_e": 0.5, "cell's_moment_μB": 1.0, "lowest_empty_level": {"over_the_film's_valence_edge_eV": 1.27, "share_on_the_guest": 0.33}, "film's_strain_energy_eV": 1.26, "atoms_within_3.6_Å_of_the_guest_xyz": "C -0.36 1.80 0.09; N -0.84 -0.94 -1.51; B 0.78 -0.75 1.80; N 1.66 -1.08 -0.92; Si -0.57 1.73 1.86; Si 0.64 -0.99 -2.41; N 0.23 0.33 2.65; Si 2.80 0.21 -0.68; Si 1.56 -2.54 0.13; B -2.27 -0.99 -1.73; N 1.78 -1.79 1.77; B 1.03 1.82 -2.26; N 2.19 1.78 -1.36; B -0.64 2.96 -0.87; N 0.12 -3.29 -0.45; C 0.96 0.59 -3.29; N -2.93 -1.92 -0.74"}, "highest_top": {"distance_from_the_lowest_site_Å": 7.3, "film's_bonds_changed_since_then": {"broken": {"Si–N": 1, "B–N": 3}, "made": {"Si–C": 1, "Si–N": 1, "B–N": 1}}, "neighbours_Å": "N 2.14, N 2.32, N 2.38, Si 2.53", "guest's_Bader_charge_e": 0.62, "cell's_moment_μB": 3.0, "guest's_Hirshfeld_moment_μB": 2.61, "lowest_empty_level": {"over_the_film's_valence_edge_eV": 1.18, "share_on_the_guest": 0.83}, "film's_strain_energy_eV": -2.21, "atoms_within_3.6_Å_of_the_guest_xyz": "N 1.35 -1.50 -0.72; N 1.15 -0.46 1.97; N 2.16 0.96 0.29; Si 2.32 -0.77 0.66; H 0.91 -2.42 -0.62; Si 1.62 1.35 1.87; H -0.58 1.62 2.28; B 1.86 -0.89 -2.01; N 0.22 2.24 2.13; B -3.04 -1.27 0.93; B 0.81 -1.45 3.07; H -0.44 -2.57 -2.40; N 3.12 -0.25 -1.67; H -0.97 3.44 0.27; N -3.00 -1.93 -0.36"}, "hops": [{"top_eV": 1.66, "top_is": "the highest point of a pull or a band, as no saddle converged", "neighbours_at_the_top_Å": "C 1.83, N 2.05, B 2.09, N 2.29", "next_site_eV": 0.1, "neighbours_there_Å": "C 1.83, N 1.98, B 2.10, N 2.18", "guest_moves_Å": 0.0, "film's_largest_move_Å": 0.4, "lesser_sites_passed": 1}, {"top_eV": 0.44, "neighbours_at_the_top_Å": "C 1.85, B 2.10, N 2.12, N 2.18", "next_site_eV": 0.12, "neighbours_there_Å": "C 1.87, B 2.09, N 2.16, N 2.19", "guest_moves_Å": 0.1, "film's_largest_move_Å": 1.0, "lesser_sites_passed": 1}, {"top_eV": 1.49, "neighbours_at_the_top_Å": "C 2.10, N 2.12, N 2.18, Si 2.21, B 2.25, N 2.33", "next_site_eV": 1.02, "neighbours_there_Å": "N 2.18, N 2.19, C 2.29, B 2.35, N 2.42, N 2.44, Si 2.48, Si 2.63", "guest_moves_Å": 0.8, "film's_largest_move_Å": 2.0, "lesser_sites_passed": 3}, {"top_eV": 2.92, "next_site_eV": 1.95, "neighbours_there_Å": "N 2.09, N 2.12, N 2.29, Si 2.33", "guest_moves_Å": 2.6, "film's_largest_move_Å": 2.1, "lesser_sites_passed": 2}, {"neighbours_at_the_top_Å": "N 2.14, N 2.32, N 2.38, Si 2.53", "next_site_eV": 1.88, "guest_moves_Å": 6.9, "film's_largest_move_Å": 1.0, "lesser_sites_passed": 7}, {"top_eV": 2.5, "next_site_eV": 0.87, "neighbours_there_Å": "N 2.04, B 2.08, N 2.17, N 2.18, N 2.19, B 2.22, Si 2.24", "guest_moves_Å": 1.6, "film's_largest_move_Å": 0.5}], "film's_bonds_changed_at_the_end": {"broken": {"Si–N": 3, "B–N": 2}, "made": {"Si–C": 1, "Si–N": 1, "B–N": 1}}, "lasting_change_in_the_film_eV": -1.38}}}, "doubts": ["Some of these results are doubtful; see the notes after them."], "notes_on_the_results": {"doubts": ["At the highest top in cell 1, in HSE06 and DD-PBE0, much of the spin lies in the film, away from the guest.", "At the highest top in cell 1, the state in HSE06 and DD-PBE0 has a moment of about 3 μB, but the structure was found with 1.", "At the lowest site in cell 1, the guest binds to or undoes a flaw of the cell's own (B with 2 bonds, C with 3 bonds, N with 4 bonds, Si with 3 bonds), which may hold some of the charge, and may be rarer in a real film.", "In the single step over the highest top in cell 1, one of the film's atoms moves 1.6 Å, and the guest only 0.0 Å. That may be what frees the guest, or a lower chain may avoid it.", "At the lowest site in cell 2, in PBEsol, a hole lies in the film, or in a new bond between its anions.", "At the lowest site in cell 2, in r²SCAN, r²SCAN+rVV10, HSE06 and DD-PBE0, much of the spin lies in the film, away from the guest.", "At the highest top in cell 2, in PBEsol, a hole lies in the film, or in a new bond between its anions.", "At the highest top in cell 2, in r²SCAN, r²SCAN+rVV10, HSE06 and DD-PBE0, much of the spin lies in the film, away from the guest.", "At the highest top in cell 2, the state in r²SCAN, r²SCAN+rVV10, PBEsol, HSE06 and DD-PBE0 has a moment of about 3 μB, but the structure was found with 1.", "At the lowest site in cell 2, the guest binds to or undoes a flaw of the cell's own (N with 2 bonds), which may hold some of the charge, and may be rarer in a real film.", "At the lowest site in cell 3, in r²SCAN, r²SCAN+rVV10, PBEsol, HSE06 and DD-PBE0, much of the spin lies in the film, away from the guest.", "At the highest top in cell 3, the state in r²SCAN, r²SCAN+rVV10, PBEsol, HSE06 and DD-PBE0 has a moment of about 3 μB, but the structure was found with 1.", "At the lowest site in cell 3, the guest binds to or undoes a flaw of the cell's own (B with 4 bonds, N with 4 bonds), which may hold some of the charge, and may be rarer in a real film."]}, "run_times": ["further relaxations at one charge, in r²SCAN at the searches' cutoff, in our DFT code, 3 runs (125 atoms): 131 to 174 s each on one H200.", "a stretch of the search for hops, in r²SCAN at the searches' cutoff, in our DFT code, 6 runs (125 atoms): 408 to 4,220 s each on one H200.", "searches for saddles and their ends with a learned potential, and not DFT, 6 runs (125 atoms): 247 to 567 s each on one shared H100.", "saddles from proposed paths, in r²SCAN at the searches' cutoff, in our DFT code, 2 runs (125 atoms): 226 to 341 s each on one H200.", "a stretch of the search for hops, in r²SCAN at the searches' cutoff, in our DFT code, 8 runs (125 atoms): 401 to 4,302 s each on one H100.", "bands that could complete a lower chain, in r²SCAN at the searches' cutoff, in our DFT code, 4 runs (125 atoms): 116 to 239 s each on one H100.", "single points in r²SCAN, with the search for lower states, in our DFT code, 13 runs (124 to 125 atoms): 121 to 1,623 s each on 8 vCPUs (AMD EPYC, AMD EPYC 9755, Intel Xeon, Intel Xeon 6975P-C).", "single points in r²SCAN, then r²SCAN+rVV10, then PBEsol, with the search for lower states, in our DFT code, 6 runs (125 atoms): 203 to 403 s each on 8 vCPUs (AMD EPYC, AMD EPYC 9755).", "single points in HSE06, then DD-PBE0, with the search for lower states, in our DFT code, 4 runs (125 atoms): 25 to 44 s each on one H100.", "relaxations of the film with the guest taken out, in r²SCAN at the searches' cutoff, in our DFT code, 4 runs (124 atoms): 216 to 552 s each on 4 vCPUs (AMD EPYC, AMD EPYC 9755).", "single points in HSE06, then DD-PBE0, with the search for lower states, in our DFT code, 2 runs (125 atoms): 42 to 45 s each on one H200.", "saddles from proposed paths, in r²SCAN at the searches' cutoff, in our DFT code (125 atoms): 638 s on one H100."]}